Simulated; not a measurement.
{"formula": "Hf6AuIn", "space_group": "Pm-3", "property": "relaxed structure and formation energy", "method": {"name": "r²SCAN", "program": "our DFT code", "known_error": "On alloys and other crystals with few anions or none in our tests, it missed measured formation enthalpies by 0.05 eV per atom and volumes by 1.5% on average."}, "notes": ["A learned potential took the relaxation's first steps, and DFT finished it. No distortion of lower symmetry was looked for, except any that an order of spins or orbitals brings, so the crystal may be unstable against one.", "The values with spin–orbit coupling rest on a further run, with no atom moved. All the others leave it out. In our tests on six compounds, our DFT code and VASP differed by 0.01 eV per atom on average in the coupling's effect on the formation energy.", "The hull is built from a list of measured and predicted phases of these elements, in the same method. Most of those were relaxed by a learned potential and then loosely by DFT, which in a few left the potential's cell as it was.", "In our tests the cohesive energies of 22 transition metals missed by 0.4 eV per atom on average, and a compound carries its elements' errors in proportion.", "The states at the Fermi level are averaged over about 0.1 eV.", "The formation energy is relative to hcp Hf, fcc Au and tetragonal In.", "Our list of phases has no other structure of this formula, so none was compared."], "values": {"formation_energy_eV_per_atom": -0.221, "energy_above_hull_meV_per_atom": 44, "cohesive_energy_eV_per_atom": 5.72, "band_gap_eV": 0.0, "states_at_fermi_level_per_eV_per_atom": 0.9, "unenhanced_sommerfeld_coefficient_mJ_per_K2_per_mol_of_atoms": 2.12, "density_g_per_cm3": 13.77, "volume_Å3_per_atom": 20.84, "magnetic_order": "none", "formation_energy_with_spin_orbit_eV_per_atom": -0.235, "band_gap_with_spin_orbit_eV": 0.0, "states_at_fermi_level_with_spin_orbit_per_eV_per_atom": 0.9, "dimensions_of_bonding": 3, "is_polar": false, "nearest_neighbours_Å": {"Hf–Hf": 2.71, "Hf–Au": 3.07, "Hf–In": 3.09}, "neighbours": {"Hf": "10 Hf (1 at 2.71, 1 at 2.79 and 8 at 3.37 Å), 2 Au at 3.07 Å and 2 In at 3.09 Å", "Au": "12 Hf at 3.07 Å [icosahedron]", "In": "12 Hf at 3.09 Å [icosahedron]"}, "lowest_mixture_of_other_formulas": [{"formula": "Hf3In", "space_group": "I4/mmm", "share_of_atoms": 0.5, "formation_energy_eV_per_atom": -0.185, "structure_is_by_analogy": true}, {"formula": "Hf2Au", "space_group": "I4/mmm", "share_of_atoms": 0.375, "formation_energy_eV_per_atom": -0.461, "structure_is_from": "the Materials Project"}, {"formula": "Hf", "share_of_atoms": 0.125}], "energy_above_that_mixture_meV_per_atom": 44}, "structure": {"cell": {"a": 5.504}, "sites": [["Hf", "6f", 0.2465, 0, 0.5], ["Au", "1a", 0, 0, 0], ["In", "1b", 0.5, 0.5, 0.5]], "relaxed_in": "r²SCAN", "before_relaxation": {"source": "a guess, made by putting other elements into a known structure and scaling its cell", "space_group": "Pm-3", "cell": {"a": 5.524}, "sites": [["Hf", "6f", 0.2464, 0, 0.5], ["Au", "1a", 0, 0, 0], ["In", "1b", 0.5, 0.5, 0.5]]}}, "notes_on_the_results": {"notes": ["No lower state came from starting with parallel or opposed spins."]}, "run_times": {"relaxation_and_ground_state": ["The learned potential PET-MAD, first guess at the structure, which DFT may not use (8 atoms): 10 s on 4 vCPUs (AMD EPYC).", "Our DFT code, r²SCAN single point, 11 runs (8 atoms): from 7 s (250 k-points, light settings) to 4.9 min (250 k-points, spin-polarised, light settings) on 4 vCPUs (AMD EPYC), summing to 16 min.", "Our DFT code, r²SCAN single point, 6 runs (16 atoms, spin-polarised, light settings): from 24 s (5×5×5 k-mesh) to 6.2 min (128 k-points) on 16 vCPUs (AMD EPYC), summing to 11 min.", "Our DFT code, r²SCAN relaxation (8 atoms, 250 k-points, 4 steps): 66 s on 4 vCPUs (AMD EPYC).", "Our DFT code, r²SCAN single point with band energies (8 atoms, 250 k-points, bands at 98 k-points): 37 s on 4 vCPUs (AMD EPYC).", "Our DFT code, r²SCAN single point with density of states (8 atoms, 108 k-points, 864-point k-mesh for the density of states): 16 s on 4 vCPUs (AMD EPYC).", "Our DFT code, r²SCAN+SOC single point with density of states (8 atoms, 108 k-points, 864-point k-mesh for the density of states): 93 s on 16 vCPUs (AMD EPYC).", "Together these used 4.7 vCPU-hours."]}}